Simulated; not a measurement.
{"formula": "CdSb", "space_group": "Pbca", "property": "relaxed structure and ground state", "method": {"name": "B3LYP", "program": "dft", "in_general": "The crystal is relaxed with density functional theory in a plane-wave PAW code, using B3LYP, a hybrid functional that was fitted to molecules, with a fifth of exact exchange, with spin. DFT starts from a learned potential's guess (PET-MAD or PET-OMat) where that lies near the starting structure, and from the starting structure too where the guess goes far. A few collinear magnetic orders are tried wherever a moment survives, and the relaxation keeps the starting symmetry unless such an order lowers it. All this is at 0 K, for perfectly ordered crystals, without zero-point energy, spin–orbit coupling, a Hubbard U or long-range dispersion forces. Here r²SCAN relaxes each crystal first and searches its magnetic orders. B3LYP then relaxes it again on a coarser k-mesh, and its energy is corrected to the usual mesh by the change that r²SCAN shows between the two. In HSE06, where we tested it, that leaves an error of about 2 meV per atom in an insulator, and up to 20 in a metal. Where both functionals give a crystal no moments and a gap of over 0.15 eV, and r²SCAN shows that the coarser mesh displaces its structure, that is corrected in the same way."}, "values": {"volume_Å3_per_atom": 31.42, "density_g_per_cm3": 6.19, "band_gap_eV": 0.73, "least_direct_gap_eV": 0.95, "magnetic_order": "none"}, "structure": {"cell": {"a": 6.759, "b": 8.433, "c": 8.821}, "sites": [["Cd", "8c", 0.0491, 0.1215, 0.1341], ["Sb", "8c", 0.136, 0.5726, 0.8985]], "relaxed_in": "B3LYP", "starting_structure": "a measured one from the Crystallography Open Database", "before_relaxation": {"space_group": "Pbca", "cell": {"a": 6.471, "b": 8.253, "c": 8.526}, "sites": [["Cd", "8c", 0.044, 0.119, 0.128], ["Sb", "8c", 0.136, 0.572, 0.892]]}}, "measured": ["Measured at an unlisted temperature: a = 6.471 Å, b = 8.253 Å and c = 8.526 Å (Wyckoff, Crystal Structures, volume 1, 1963; COD 9008881). The relaxed volume is 10.4% larger. In the measured cell, the relaxed fractional coordinates put every atom within 0.07 Å of its measured place. One Cd atom's nearest Cd in the measured crystal lies at 2.99 Å, and in the relaxed one those two lie 3.20 Å apart. Either the calculation or the measurement may be at fault, since published coordinates are often much less sure than the cell."], "notes_on_the_results": {"notes": ["Relaxed CdSb: space group Pbca, 16 atoms in the primitive cell, 31.42 Å³ per atom, 6.19 g/cm³", "Neighbours: Cd has 4 Sb at 2.88 to 3.25 Å and 1 Cd at 3.20 Å. Sb has 1 Sb at 2.84 Å and 4 Cd at 2.88 to 3.25 Å.", "Elemental Sb couldn't be calculated in B3LYP, so there is no formation energy.", "Magnetism: no moments.", "r²SCAN had relaxed the crystal to 29.41 Å³ per atom.", "Band gap (B3LYP): 0.73 eV, indirect, from a point near k = (0.4, 0, 0) to a point near k = (0.27, 0.2, 0.12). At their nearest, the two edges' k-points lie 0.21 Å⁻¹ apart. The least direct gap is 0.95 eV, at a point near k = (0.45, 0, 0). On this structure r²SCAN's gap is 0.31 eV, and its least direct gap is 0.54 eV. Here k is in the reciprocal axes of the conventional cell."]}, "run_times": {"this_calculation": ["r²SCAN single point, 4 runs (16 atoms): from 17 s (16 k-points) to 81 s (96 k-points) on 4 vCPUs (Intel Xeon), summing to 2.9 min.", "r²SCAN single point, 3 runs (16 atoms, 128 k-points): 14 to 19 s each on 16 vCPUs (Intel Xeon), summing to 49 s.", "r²SCAN relaxation, 2 runs (16 atoms): 97 s (54 k-points, 5 steps) and 2.6 min (128 k-points, 7 steps) on 16 vCPUs (Intel Xeon).", "r²SCAN relaxation (16 atoms, 16 k-points, 5 steps): 52 s on 4 vCPUs (Intel Xeon).", "B3LYP relaxation (16 atoms, 16 k-points, 6 steps): 8.8 min on 16 vCPUs (Intel Xeon).", "B3LYP single point (16 atoms, 16 k-points): 1.9 min on 16 vCPUs (Intel Xeon).", "B3LYP single point (16 atoms, 36 k-points): 2.5 min on 32 vCPUs (AMD EPYC).", "r²SCAN single point with band energies, 4 runs (16 atoms, 54 k-points): from 15 s (bands at 22 k-points) to 36 s (bands at 85 k-points) on 16 vCPUs (Intel Xeon), summing to 84 s.", "r²SCAN single point with band energies (16 atoms, 54 k-points, bands at 15 k-points): 57 s on 4 vCPUs (Intel Xeon).", "B3LYP single point with band energies (16 atoms, 36 k-points, bands at 5 k-points): 4.3 min on 32 vCPUs (AMD EPYC).", "Together these used 8.5 vCPU-hours."]}}